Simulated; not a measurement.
{"series": "Knocking atoms off bare RuAl(110), along the normal", "what_changes": "the kicked atoms", "about": "These values are gathered from the members' own records, and the series may have further members that aren't given here. A pair of members is compared in the methods that have both. The methods disagree on it if two put it in opposite orders, each by more than any stated margin, and it's otherwise too close to tell if one is within that margin. Signs are counted likewise. A percentage is null where the mean size is within the margin. Agreement between methods doesn't show that they're right.", "quantities": [{"quantity": "the least kick that takes it off, in eV", "methods_and_checks": ["Molecular dynamics in r²SCAN in VASP, on few k-points, with each threshold found to within 3%. Where surfaces are compared, each has one site, chosen for its few bonds to the host, and beside a foreign atom if any is. It needn't be the easiest site. A group's atoms all get the same velocity, and the threshold for a recoil of just one of them could be quite different. A sample was searched again in other functionals. Three thresholds in r²SCAN were checked against electron-beam damage. A threshold's largest part is the energy to free an atom, which was checked by 24 elements' cohesive energies, without zero-point or spin–orbit terms. In r²SCAN those are a mean of 0.36 eV (6%) off, and the differences between elements 0.51 eV (25%), of which 94% have the right sign. The three thresholds meet the marks that were set beforehand, and those differences miss theirs, of 20%. Neither check has a surface of this sort, so it's unchecked."], "members": [{"member": "Al from atom 56, with 10 bonds to Al and Ru", "note": "Its own record lists doubts.", "r²SCAN": 7.42}, {"member": "Ru from atom 48, with 10 bonds to Al and Ru", "r²SCAN": 7.75}]}, {"quantity": "the frozen removal energy, in eV", "methods_and_checks": ["In VASP, on few k-points. The energy to take the kicked atoms far away with every atom frozen, theirs and the slab's, as single points on the r²SCAN structure. The slab and the free atoms are each neutral, and each the lowest that a few starting spins led to. The other methods start from r²SCAN's electronic states, and only rVV10 has long-range dispersion. Nothing relaxes, so it's more than a desorption energy. It can't be measured."], "members": [{"member": "Al from atom 56, with 10 bonds to Al and Ru", "note": "Its own record lists doubts.", "r²SCAN": 7.14, "r²SCAN+rVV10": 7.36, "PBEsol": 7.46, "RPBE": 6.28}, {"member": "Ru from atom 48, with 10 bonds to Al and Ru", "r²SCAN": 7.27, "r²SCAN+rVV10": 7.58, "PBEsol": 8.58, "RPBE": 6.83}], "agreement": {"margin": 0.1, "all methods": {"on_each_member's_sign": {"agree": 2, "disagree": 0}, "on_each_pair's_order": {"agree": 1, "disagree": 0}}, "r²SCAN+rVV10 against r²SCAN": {"on_each_member's_sign": {"agree": 2, "disagree": 0}, "on_each_pair's_order": {"agree": 1, "disagree": 0}, "mean_difference": 0.265, "mean_absolute_difference_as_percent_of_the_mean_size": 3.7, "mean_absolute_difference_in_changes_between_members_as_percent_of_their_mean_size": 69.2}, "PBEsol against r²SCAN": {"on_each_member's_sign": {"agree": 2, "disagree": 0}, "on_each_pair's_order": {"agree": 1, "disagree": 0}, "mean_difference": 0.815, "mean_absolute_difference_as_percent_of_the_mean_size": 11.3, "mean_absolute_difference_in_changes_between_members_as_percent_of_their_mean_size": 761.5}, "RPBE against r²SCAN": {"on_each_member's_sign": {"agree": 2, "disagree": 0}, "on_each_pair's_order": {"agree": 1, "disagree": 0}, "mean_difference": -0.65, "mean_absolute_difference_as_percent_of_the_mean_size": 9.0, "mean_absolute_difference_in_changes_between_members_as_percent_of_their_mean_size": 323.1}}}]}